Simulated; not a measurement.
{"formula": "Mg3PdGa3", "space_group": "C2/m", "property": "optical response and colour of a metal", "method": {"name": "r²SCAN", "program": "dft", "known_error": "In our tests on 21 metals, its reflectance near 633 nm missed the measured one by 4 percentage points in the median, but by 19 to 28 in copper, TiN and AuAl₂, and in an earlier test by 38 in VN."}, "notes": ["The spectrum is that of independent particles, without local fields or spin–orbit coupling. The free electrons' damping isn't calculated, but taken as 0.1 eV. The transitions between bands are smeared by 0.1 eV, and their lifetimes, which would smooth peaks and dips, are left out.", "A reflectance is a flat surface's at normal incidence, and the colour is that of its mirror reflection in daylight. They and ε are means over polarisations. The film is free-standing and has that mean ε, and the sunlight is AM1.5G. The sphere is far smaller than the wavelength, and a value for a range is a mean over photon energy.", "The lowest plasmon is taken as the first energy at which ε₁ rises through zero with an ε₂ under 2, or under 5 if that zero is sharp. The strongest peak of energy loss can lie far higher. Over 8 eV ε₁ often grazes zero, so the plasmon can be many eV wide, and another zero could have counted. Its energy hasn't been tested against measurement."], "values": {"unscreened_plasma_energy_of_free_electrons_eV": 5.06, "least_unscreened_plasma_energy_over_polarisations_eV": 3.67, "polarisation_of_plasmon_and_onset": "in the direction in which the crystal conducts best", "lowest_plasmon_eV": 13.41, "interband_onset_eV": null, "reflectance_percent": {"450 nm": 71, "550 nm": 69, "633 nm": 70, "650 nm": 71}, "permittivity_at_633_nm": {"ε1": -13, "ε2": 27}, "interband_ε2": {"0.5 eV": 93, "0.75 eV": 66, "1 eV": 45, "1.25 eV": 38, "1.5 eV": 30, "2 eV": 25, "3 eV": 13, "5 eV": 4.3}, "plasmonic_quality_−ε1/ε2_at_633_nm": 0.49, "colour_CIELAB": {"L*": 86, "a*": 1, "b*": -2, "C*": 2}, "sunlight_absorbed_by_an_opaque_piece_percent": 28, "daylight_through_a_10_nm_film_percent": 16, "width_of_hyperbolic_range_eV": 0.0, "absorption_of_a_small_sphere_in_water_um2_per_um3": {"400 to 700 nm": 11, "700 to 1350 nm": 3.0}, "mean_interband_ε2_from_800_to_2500_nm": 51}, "structure": {"cell": {"a": 10.101, "b": 3.373, "c": 15.252, "beta": 104.79}, "sites": [["Mg", "4i", 0.0055, 0, 0.132], ["Mg", "4i", 0.1285, 0, 0.4247], ["Mg", "4i", 0.2472, 0, 0.7297], ["Pd", "4i", 0.2865, 0, 0.1342], ["Ga", "4i", 0.3548, 0, 0.9776], ["Ga", "4i", 0.3973, 0, 0.4263], ["Ga", "4i", 0.485, 0, 0.2803]], "relaxed_in": "r²SCAN", "starting_structure": "a calculated one from the Alexandria database"}, "ground_state": {"method": "r²SCAN", "program": "dft", "energy_above_hull_meV_per_atom": 11, "magnetic_order": "none"}, "notes_on_the_results": {"notes": ["The free electrons' plasma energy is 5.06 eV (6.6 along b, 4.5 at 15° from c and 3.7 at 30° from a). The plasmon is given for light polarised in the direction in which the crystal conducts best. With the transitions between bands, the lowest plasmon lies at 13.41 eV, where that polarisation's ε₁ rises through zero and ε₂, with the free electrons' part, is 0.53.", "For light polarised in the direction in which the crystal conducts best, the ε₂ of the transitions between bands is already over 1 at 0.3 eV, the lowest energy that is looked at, so no onset is given. A clear window, in which it stays under 1 just above the plasmon, is looked for only where the plasmon lies under 5 eV.", "At 633 nm, depending on the polarisation, the reflectance runs from 67 to 76%, a contrast of 9 points.", "The absorption of a small sphere of it in water has no strong, clear peak between 0.5 and 5 eV, but rises to 107 μm² per μm³ by 5 eV. The sphere's plasmon needs ε₁ near −3.5 and a small ε₂.", "From 0.99 eV to 1.74 eV, ε₁ is negative for one polarisation and positive for another, and that is the widest of several such stretches. But to count as hyperbolic it has to be larger in size than ε₂ in both, and no such range is 0.05 eV wide. Within that stretch it comes nearest at 1.52 eV, where ε is −31 + 23i along b and 17 + 36i nearly perpendicular to the bc plane."]}, "run_times": {"this_property": ["r²SCAN single point with independent-particle optics (14 atoms, 300 k-points, 174 bands, k·p interpolation between the k-points): 1.7 min on 16 vCPUs (AMD EPYC)."]}}